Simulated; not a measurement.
{"material": "amorphous SiO₂/largely crystalline HfO₂ with an oxide layer of 75% V and 25% Zr", "family": "dipole layers between amorphous silica and largely crystalline hafnia", "design": {"dopant": "Zr", "codopant": "V", "share": 75}, "added_cations_1e14_per_cm2": {"V": 5.44, "Zr": 1.81}, "method": "Learned potentials made this structure. NEP89 quenched the two films, and PET-MAD relaxed them, and then, with every mass set to 25 u, melted the middle of the stack at 5000 K, held it at 3200 K for 4.5 ps, cooled it to 1400 K in 9 ps and then to 100 K, and relaxed it. r²SCAN at 500 eV (PAW, Γ point, dipole correction) then relaxed it for up to 12 steps, towards 0.12 eV/Å. Atoms tagged 0 stayed where the potentials put them, and those tagged 2 moved as one body. The undoped stacks' and crystalline oxides' values were calculated beforehand in the DFT code, with the same PAW files. A threshold shift is the vacuum step of a blank, which is the same stack with a layer of HfO₂, less this stack's.", "check_against_measurements": "This method missed its check: for six elements, differences between mean shifts were 0.32 V off, where 0.25 was allowed and predicting no change gives 0.44. That supports a large change's direction, and not its size. The other quantities are unchecked. No measured shift was compared for V. No measured shift was compared for Zr.", "limits": "There is no silicon channel, gate metal or fixed charge, and the layer was put at the interface by hand. The potentials have no explicit long-range electrostatics. PET-MAD's energies favour large dipoles more than r²SCAN's do, so it probably exaggerates differences between layers. The slab's free faces can set its gap. The melt's height is fixed by an assumed volume for each oxide, which the added thickness mostly repeats.", "note": "This is one small glass. Its step scatters from glass to glass by 0.6 to 1.2 V, depending on the layer, so only the mean of many is a prediction. A state's shares are as the DFT code divides it among the atoms, and another division would give other shares.", "zero_of_the_shifts": "The blank only adds HfO₂ to HfO₂, which should shift nothing, yet its vacuum step lies 0.26 ± 0.05 V from that of the stack with no layer, for an unknown cause. So the zero of these shifts is unsure by about that much, and those from the blank were mostly more negative than the measured ones. This layer's mean shift is negative from the blank and positive from the stack with no layer, so the calculation doesn't show which way it moves a threshold.", "threshold_shift_of_all_cells_V": {"mean": -0.141, "standard_error": 0.065, "cells": 125, "mean_from_the_stack_with_no_layer": 0.126}, "r2SCAN": {"vacuum_step_hafnia_less_silica_eV": -2.803, "slab_gap_eV": 0.531, "highest_filled_state_shares": {"O": 0.95, "Si": 0.03, "Hf": 0.0, "Zr": 0.02, "V": 0.0}, "lowest_empty_state_shares": {"O": 0.23, "Si": 0.0, "Hf": 0.04, "Zr": 0.0, "V": 0.73}, "threshold_shift_V": 1.632, "largest_force_left_eV_per_angstrom": 0.082, "dopants": {"V": {"effective_coordination_number": 4.17, "oxygen_bond_angstrom": 1.761, "share_of_its_oxygens_on_Si": 0.15, "share_of_its_oxygens_on_Hf": 0.69}, "Zr": {"effective_coordination_number": 5.8, "oxygen_bond_angstrom": 2.098, "share_of_its_oxygens_on_Si": 0.46, "share_of_its_oxygens_on_Hf": 0.54}}, "Si_O_Si_bridges": 41, "oxygens_on_one_Si": 14, "O_O_bonds": 0}, "structure_from_the_learned_potentials": {"cell_angstrom": [10.5, 10.5, 30.0], "elements": "O O O O O Si Si O O O O O O O Si O O Si O O O Si Si Si Si O O Si O O O Si O Si O O O O O O O Si O O O Si O Si O O Si Si O O Si O Si O O Si Si O O O Si O Si O O Si O Si Hf Hf Hf Hf Hf O O O O Hf O O Hf O Hf Hf Hf O O O O Hf O Hf O O O O O O O O O O O O O O O Hf Hf O Hf O Hf O O O Hf O Hf O O O O Hf O Hf O Hf Hf Hf O O O O O O O O O Hf O Zr O O O O V V O O O O V O V O V Zr O O O O V O O O O", "tags": "111011110011111000011110100010110000011011011000010000010010110001100001212121212122212122111222111222212211211212212212111122111111212212212211111111111111111111111111111", "positions_angstrom": [[2.542, 8.461, 13.143], [1.748, 7.939, 10.734], [0.214, 5.472, 14.712], [6.349, 4.383, 5.902], [6.88, 8.75, 9.662], [3.622, 7.256, 13.324], [9.875, 5.964, 13.369], [5.034, 5.306, 10.957], [3.03, 7.819, 6.255], [0.044, 4.913, 8.633], [10.267, 0.368, 10.02], [9.277, 1.926, 12.087], [7.635, 8.978, 12.354], [2.421, 4.766, 10.129], [1.174, 8.437, 12.202], [4.617, 9.996, 6.423], [5.6, 1.878, 5.909], [1.66, 4.864, 8.689], [2.139, 3.711, 7.657], [9.659, 4.661, 12.38], [7.427, 6.785, 11.352], [3.502, 4.965, 11.318], [2.467, 8.948, 9.627], [7.954, 4.515, 6.167], [6.607, 5.522, 10.614], [3.749, 8.804, 8.604], [10.024, 2.492, 7.588], [2.183, 3.877, 6.036], [5.132, 2.254, 10.584], [4.959, 3.397, 7.982], [0.187, 7.212, 12.692], [8.896, 3.475, 11.522], [3.728, 3.622, 5.606], [8.817, 10.15, 6.303], [9.662, 0.844, 5.571], [1.021, 2.878, 5.441], [1.15, 9.013, 8.601], [3.93, 1.429, 13.385], [6.539, 6.175, 9.129], [2.187, 6.271, 8.094], [1.34, 1.781, 11.636], [7.692, 10.236, 19.873], [5.723, 0.973, 8.381], [9.364, 8.488, 10.131], [2.97, 10.057, 10.674], [6.803, 7.678, 8.454], [1.872, 5.429, 5.627], [10.202, 9.527, 9.085], [5.679, 7.827, 7.284], [6.028, 1.294, 18.58], [5.149, 3.364, 6.354], [10.038, 2.383, 5.96], [9.385, 9.998, 7.804], [8.171, 4.303, 7.782], [5.798, 0.552, 6.799], [3.211, 1.745, 9.162], [9.48, 3.697, 8.53], [8.848, 3.365, 5.42], [3.03, 6.034, 12.436], [4.233, 8.568, 7.089], [7.914, 8.311, 10.861], [9.373, 3.182, 10.012], [7.244, 10.468, 6.419], [8.555, 5.945, 5.65], [9.135, 7.288, 6.369], [3.436, 3.545, 12.124], [4.777, 2.139, 9.023], [8.223, 7.359, 7.728], [0.26, 7.228, 6.547], [1.817, 6.752, 6.582], [8.934, 8.699, 5.568], [0.024, 0.878, 11.55], [0.944, 1.353, 24.143], [4.746, 7.666, 16.636], [3.539, 3.103, 23.058], [0.041, 8.442, 20.452], [8.787, 6.603, 23.035], [3.812, 3.141, 20.986], [2.422, 4.852, 22.763], [6.27, 2.994, 20.539], [7.668, 4.854, 22.751], [2.603, 3.499, 19.403], [4.91, 3.107, 24.532], [7.352, 10.097, 24.568], [6.204, 1.351, 24.155], [8.935, 9.835, 20.902], [3.54, 6.605, 23.056], [10.238, 4.646, 20.376], [8.785, 10.103, 23.034], [2.096, 3.1, 24.58], [7.195, 4.948, 19.323], [1.382, 7.618, 19.046], [0.427, 8.172, 16.323], [6.204, 4.853, 24.152], [10.154, 3.102, 24.51], [0.948, 4.85, 24.145], [2.55, 1.192, 16.305], [8.858, 6.377, 17.238], [0.788, 1.666, 18.417], [4.949, 1.359, 22.573], [4.95, 8.353, 22.572], [7.353, 6.603, 24.566], [2.095, 6.603, 24.572], [6.257, 6.841, 20.589], [7.668, 8.352, 22.748], [10.196, 1.356, 22.554], [6.406, 10.462, 20.85], [8.994, 3.026, 20.883], [10.197, 8.357, 22.555], [3.125, 6.445, 17.31], [4.06, 5.025, 19.188], [6.206, 8.35, 24.15], [4.551, 1.036, 17.108], [7.352, 3.104, 24.568], [0.948, 8.354, 24.143], [3.552, 6.894, 20.86], [3.537, 10.106, 23.055], [4.908, 10.106, 24.527], [0.648, 5.636, 17.16], [2.094, 10.103, 24.576], [5.219, 8.616, 20.471], [6.274, 7.031, 17.581], [5.536, 4.905, 20.529], [9.35, 6.523, 20.725], [10.155, 6.604, 24.51], [4.908, 6.604, 24.532], [3.896, 10.116, 20.912], [7.673, 6.93, 18.896], [9.461, 8.243, 18.754], [2.155, 5.385, 15.778], [4.151, 8.034, 18.792], [9.326, 4.456, 16.48], [8.786, 3.104, 23.035], [10.415, 1.32, 20.329], [2.421, 1.355, 22.76], [10.197, 4.851, 22.557], [9.547, 3.978, 18.577], [2.424, 8.356, 22.762], [4.947, 4.858, 22.572], [0.951, 10.166, 20.471], [10.152, 10.109, 24.509], [7.668, 1.352, 22.757], [4.678, 9.622, 16.65], [4.906, 1.405, 20.388], [5.215, 7.412, 12.934], [7.653, 2.919, 19.004], [3.524, 6.838, 14.922], [2.968, 3.868, 14.782], [0.093, 2.868, 16.005], [8.567, 0.962, 19.192], [10.496, 7.254, 17.529], [4.088, 3.036, 13.716], [5.626, 5.14, 15.946], [8.391, 6.665, 13.763], [2.296, 3.718, 17.32], [5.357, 2.35, 15.928], [6.436, 3.829, 15.498], [7.022, 8.93, 19.172], [2.962, 6.699, 19.2], [5.699, 3.596, 13.77], [6.965, 7.693, 13.453], [3.26, 1.443, 11.157], [7.423, 4.204, 11.151], [6.525, 8.171, 14.944], [8.023, 4.332, 14.923], [7.576, 3.368, 17.05], [1.389, 2.24, 16.929], [1.595, 5.289, 19.768], [3.568, 1.739, 18.831], [1.055, 2.971, 20.619], [0.369, 9.885, 12.305]]}, "structure_after_r2SCAN": {"cell_angstrom": [10.5, 10.5, 30.0], "elements": "O O O O O Si Si O O O O O O O Si O O Si O O O Si Si Si Si O O Si O O O Si O Si O O O O O O O Si O O O Si O Si O O Si Si O O Si O Si O O Si Si O O O Si O Si O O Si O Si Hf Hf Hf Hf Hf O O O O Hf O O Hf O Hf Hf Hf O O O O Hf O Hf O O O O O O O O O O O O O O O Hf Hf O Hf O Hf O O O Hf O Hf O O O O Hf O Hf O Hf Hf Hf O O O O O O O O O Hf O Zr O O O O V V O O O O V O V O V Zr O O O O V O O O O", "tags": "111011110011111000011110100010110000011011011000010000010010110001100001212121212122212122111222111222212211211212212212111122111111212212212211111111111111111111111111111", "positions_angstrom": [[2.55, 8.485, 13.087], [1.758, 7.93, 10.712], [0.21, 5.45, 14.588], [6.349, 4.383, 5.902], [6.874, 8.757, 9.659], [3.63, 7.282, 13.216], [9.864, 5.987, 13.262], [5.034, 5.291, 10.961], [3.03, 7.819, 6.255], [0.044, 4.913, 8.633], [10.258, 0.366, 10.026], [9.27, 1.946, 12.097], [7.639, 8.991, 12.331], [2.435, 4.725, 10.126], [1.175, 8.467, 12.159], [4.617, 9.996, 6.423], [5.6, 1.878, 5.909], [1.66, 4.864, 8.689], [2.139, 3.711, 7.657], [9.683, 4.703, 12.266], [7.416, 6.798, 11.353], [3.511, 4.914, 11.32], [2.466, 8.952, 9.61], [7.954, 4.515, 6.167], [6.601, 5.516, 10.61], [3.749, 8.804, 8.604], [10.024, 2.492, 7.588], [2.183, 3.877, 6.036], [5.12, 2.261, 10.565], [4.959, 3.397, 7.982], [0.186, 7.247, 12.654], [8.897, 3.476, 11.493], [3.728, 3.622, 5.606], [8.817, 10.15, 6.303], [9.662, 0.844, 5.571], [1.021, 2.878, 5.441], [1.15, 9.013, 8.601], [4.002, 1.365, 13.302], [6.535, 6.185, 9.138], [2.187, 6.271, 8.094], [1.326, 1.811, 11.638], [7.739, 10.229, 19.597], [5.723, 0.973, 8.381], [9.372, 8.478, 10.132], [2.931, 10.073, 10.664], [6.803, 7.678, 8.454], [1.872, 5.429, 5.627], [10.202, 9.527, 9.085], [5.679, 7.827, 7.284], [6.06, 1.399, 18.278], [5.149, 3.364, 6.354], [10.038, 2.383, 5.96], [9.385, 9.998, 7.804], [8.171, 4.303, 7.782], [5.798, 0.552, 6.799], [3.203, 1.736, 9.122], [9.48, 3.697, 8.53], [8.848, 3.365, 5.42], [3.022, 6.021, 12.407], [4.233, 8.568, 7.089], [7.918, 8.313, 10.836], [9.365, 3.149, 9.997], [7.244, 10.468, 6.419], [8.555, 5.945, 5.65], [9.135, 7.288, 6.369], [3.475, 3.514, 12.154], [4.777, 2.138, 9.004], [8.223, 7.359, 7.728], [0.26, 7.228, 6.547], [1.817, 6.752, 6.582], [8.934, 8.699, 5.568], [0.02, 0.896, 11.546], [0.981, 1.336, 23.882], [4.791, 7.723, 16.445], [3.576, 3.086, 22.798], [0.083, 8.439, 20.184], [8.824, 6.586, 22.774], [3.802, 3.085, 20.74], [2.459, 4.835, 22.502], [6.276, 3.02, 20.294], [7.704, 4.837, 22.49], [2.591, 3.425, 19.172], [4.946, 3.09, 24.271], [7.388, 10.08, 24.308], [6.24, 1.335, 23.894], [8.961, 9.827, 20.642], [3.576, 6.588, 22.795], [10.25, 4.632, 20.118], [8.822, 10.086, 22.773], [2.133, 3.084, 24.319], [7.22, 4.95, 19.075], [1.399, 7.577, 18.812], [0.552, 8.091, 16.088], [6.241, 4.836, 23.891], [10.191, 3.086, 24.249], [0.985, 4.834, 23.884], [2.576, 1.192, 16.047], [8.902, 6.362, 17.008], [0.884, 1.72, 18.228], [4.986, 1.342, 22.312], [4.986, 8.336, 22.311], [7.39, 6.586, 24.305], [2.131, 6.586, 24.311], [6.342, 6.851, 20.36], [7.705, 8.336, 22.487], [10.233, 1.34, 22.293], [6.45, 10.489, 20.552], [8.999, 3.024, 20.635], [10.234, 8.34, 22.294], [3.172, 6.402, 17.145], [4.082, 4.949, 18.932], [6.242, 8.334, 23.889], [4.569, 1.103, 16.842], [7.389, 3.087, 24.307], [0.985, 8.337, 23.882], [3.676, 6.801, 20.617], [3.574, 10.089, 22.794], [4.945, 10.089, 24.266], [0.689, 5.605, 17.006], [2.13, 10.087, 24.315], [5.248, 8.591, 20.208], [6.26, 6.99, 17.406], [5.559, 4.943, 20.274], [9.39, 6.514, 20.46], [10.192, 6.587, 24.249], [4.945, 6.588, 24.271], [3.952, 10.105, 20.657], [7.722, 6.931, 18.648], [9.505, 8.265, 18.491], [2.176, 5.396, 15.552], [4.145, 8.017, 18.573], [9.375, 4.448, 16.252], [8.822, 3.087, 22.774], [10.422, 1.32, 20.082], [2.458, 1.338, 22.499], [10.233, 4.834, 22.296], [9.567, 3.935, 18.336], [2.46, 8.34, 22.501], [4.984, 4.841, 22.311], [0.965, 10.172, 20.21], [10.189, 10.092, 24.248], [7.704, 1.336, 22.496], [4.736, 9.687, 16.488], [4.949, 1.411, 20.125], [5.213, 7.459, 12.836], [7.64, 2.929, 18.735], [3.539, 6.877, 14.819], [3.035, 3.899, 14.665], [0.109, 2.826, 15.784], [8.594, 0.968, 18.926], [10.557, 7.23, 17.316], [4.224, 2.934, 13.732], [5.819, 5.274, 15.518], [8.396, 6.679, 13.722], [2.311, 3.71, 17.098], [5.226, 2.49, 15.586], [6.542, 3.889, 15.16], [7.058, 8.929, 18.902], [2.99, 6.594, 18.941], [5.825, 3.554, 13.484], [6.966, 7.697, 13.383], [3.238, 1.473, 11.105], [7.43, 4.21, 11.141], [6.484, 8.184, 14.871], [8.162, 4.253, 14.62], [7.558, 3.424, 16.777], [1.426, 2.243, 16.687], [1.642, 5.266, 19.526], [3.6, 1.712, 18.575], [1.05, 2.974, 20.422], [0.369, 9.903, 12.297]]}, "run_times": ["melt and quench of 2 cells with the learned potential PET-MAD, 64 runs (171 atoms): 2,370 to 6,006 s each on 4 vCPUs (AMD EPYC, Intel Xeon).", "r²SCAN relaxation, 128 runs (171 atoms): 114 to 1,258 s each on 16 vCPUs (AMD EPYC, Intel Xeon).", "HSE06 single point, 3 runs (171 atoms): 1,173 to 1,382 s each on 16 vCPUs (Intel Xeon)."]}